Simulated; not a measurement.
{"formula": "YCoZn", "space_group": "Pnma", "property": "a calculation that gave no result", "of": {"calculation": "magnetocrystalline anisotropy", "settings": {"functional": "r2SCAN", "self-consistent": false}}, "method": {"name": "magnetocrystalline anisotropy, for the crystal as relaxed in r²SCAN", "program": "dft"}, "notes": ["The remaining notes are on the crystal's structure and ground state.", "r²SCAN puts the magnetic metals Cr, Fe and Co too low in energy beside many of their compounds, so one that has been made can seem unstable, most of all where that element is among its competing phases.", "r²SCAN can give a metal moments that are too large, or that the real one lacks, and can choose the wrong order."], "structure": {"cell": {"a": 6.895, "b": 3.838, "c": 8.162}, "sites": [["Y", "4c", 0.0386, 0.25, 0.1819], ["Co", "4c", 0.2633, 0.25, 0.8801], ["Zn", "4c", 0.1354, 0.25, 0.5596]], "relaxed_in": "r²SCAN", "starting_structure": "a guess, made by putting other elements into another crystal's structure, and relaxing or resizing it with learned potentials"}, "ground_state": {"method": "r²SCAN", "program": "dft", "energy_above_hull_meV_per_atom": 128, "magnetic_order": "antiferromagnetic"}, "notes_on_the_results": {"notes": ["The anisotropy is not settled, since the spins' response to spin–orbit coupling comes out unstable. An unstable response may be the method's fault, or the calculated collinear order may be no minimum."]}, "run_times": {"this_calculation": ["r²SCAN single point with force-theorem magnetic anisotropy, stopped by an error, 3 runs (12 atoms, 250 k-points, spin-polarised): 2.1 to 3.2 min each on 16 vCPUs, summing to 7.5 min."]}}